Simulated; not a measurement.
{"title": "Selective deposition: binding and first reactions of SiH₃Me [methylsilane] on amorphous SiO₂ with 4.1 OH per nm²", "notation": "A star marks what is bound to the surface. Me is methyl.", "series": [{"series": "Selective deposition: SiH₃Me [methylsilane] on each surface", "what_changes": "the surface"}, {"series": "Selective deposition: each precursor on amorphous SiO₂ with 4.1 OH per nm²", "what_changes": "the precursor"}], "method": {"slab": "The slab was cut from a glass that the learned potential PET-MAD-S 1.6 quenched from the melt, and that r²SCAN+rVV10 relaxed to zero stress. Its lower part is held, and the cut bonds there are capped with H or OH. That potential chose which silanols to condense, and annealed the top, and r²SCAN+rVV10 then chose among several forms. For this record DFT relaxed all but the 34 held atoms of the slab's 101 (Si₂₉H₁₂O₆₀), in a periodic cell of 12.05 by 12.04 Å at 91° (1.45 nm²) that is 30 Å high.", "dft": "Plane-wave PAW DFT, with a cutoff of 540 eV (around which the plane waves fade out), the Γ point alone, Gaussian smearing of 0.01 eV and a dipole correction. Each gas is one molecule in a box, at the same cutoff. Structures were converged on r²SCAN+rVV10's own forces, to 0.03 eV/Å unless a doubt says otherwise, by our optimiser, in which a learned potential only chooses the next point. Each energy is then a single point with a search for lower electronic states, magnetic ones included. The values in HSE06-D3(BJ), optB88-vdW, rev-vdW-DF2 and ωB97M-V are such single points on r²SCAN+rVV10's structures, and not those methods' own minima or saddles.", "search_for_poses": "Poses of the whole molecule were proposed by the learned potential PET-MAD-S 1.6.0 and another learned potential, from 240 starts and by brief heating. DFT relaxed 6 of the lowest. The bound state is the lowest that stayed whole, of those and of the reactions' own starts, and a lower one may exist.", "search_for_reactions": "The sorts of reaction were chosen by rule, from the molecule's groups and the face's sites. Each was searched with the potential PET-MAD (PET-MAD-S 1.6, learned from r²SCAN without spin), with D3(BJ) added, from many docked starts at a few sites of each kind and from the lowest poses, by climbing from half-made bonds and by driving them. A second search with a learned potential proposed further paths. DFT followed the likeliest paths of the likeliest sorts, going by their tops and by how firmly their products are held. A product is its own path's, and a lower one may lie at another site. A saddle has a negative curvature in DFT, and was followed down on both sides. No barrier was searched for between the gas, the bound state and a path's own start. A lower path, or another reaction altogether, may exist.", "warnings": "The optimiser's points go through the program's interface for dynamics, which can warn of a trajectory's energy whenever the search jumps to an unrelated structure. A real change of electronic state at a given structure shows against its single point, and is then listed as a doubt.", "states": "All of these are r²SCAN+rVV10's, unless a key names another method. An atom's number is its place in the cell, and a bonded neighbour is any atom within about 1.3 times the sum of the covalent radii, which at a saddle can be a mere contact. Energies count from the surface before the step, with any arriving gas far away. An imaginary wavenumber is from DFT's curvature along a direction that the optimiser's model gave, so its size is a lower limit. A slab's gap and edges are those of the whole thin slab at its k-points, surface states and underside included, so they aren't the material's own. Where a molecule has no bound empty level, its LUMO is a state of its box. The dipole is the whole cell's, and is positive where its positive end is on top. Lists of vibrations hold the other atoms still, and so can give a smaller imaginary one. Positions are those of the molecule and the atoms that hold it, with the vacuum along +z."}, "known_errors": ["This method's transition states missed our check against measurements: r²SCAN+rVV10 put 18 of 19, mostly of small molecules on silicon and metals, lower against the gas than experiments do, and was off by 0.38 eV on average (76% of their mean size, or 3.7 decades in a rate at 250 °C), and rev-vdW-DF2 by 0.30 eV (59%). A second check judged r²SCAN+rVV10's mean errors by pass marks that we fixed beforehand. Its measurements are mostly of small molecules, and its desorptions mostly of weakly bound ones, near 200 K. The 55 free-energy barriers to desorption from metals were 22% off, mostly too high, which passes, but is no better than guessing one value for all (rev-vdW-DF2 was 30% off, mostly too low, and misses). Without Au and Ag r²SCAN+rVV10's error is 32%, which would miss. The 31 on bare oxides and graphite were 18% off, which passes (rev-vdW-DF2 was 29% off, and misses). The 20 prefactors of desorption were 1.5 decades off, mostly too high, which only just passes, but is no better than guessing one value for all. The 16 free-energy barriers to a first reaction on metals were 26% off, mostly too low, which misses (rev-vdW-DF2 was 26% off, mostly too low, and misses). The 14 free-energy barriers to a layer's decomposition on metals were 51% off, mostly too high, which misses, and is no better than guessing one value for all (rev-vdW-DF2 was 50% off, and misses). The worst was four times too high, in a perfect layer that left its fragments no free site, and 3 more layers gave no value. The 10 chances that a precursor reacts at a collision were 4.2 decades off, too high in 8, which misses, and is no better than guessing one value for all (rev-vdW-DF2 was 4.0 decades off, too high in 8, and misses). About half of those references are our estimates from the dose that saturates a face, whereas the calculation is for its best site. The 12 chances that H₂ or CH₄ reacts at a collision with a metal were 1.6 decades off, too high in 12, which passes (rev-vdW-DF2 was 1.0 decades off, too high in 10, and passes). The 43 full layers' densities were 27% off, which misses. On metals the outcome was right for 42 of 43 molecules that react on heating, and 18 of 27 that leave whole, which misses. Another 5 of its slowest cases hadn't ended. No rate was checked for a precursor of Mo, Ru or Hf, on a native oxide, or for any precursor on a layer.", "In r²SCAN+rVV10, 39 bound states moved by 0.02 eV on average (1% of the binding), and by 0.2 eV at most. The tops of 34 fastest reactions moved by 0.11 eV (11% of the barrier): four were lower by 0.1 to 0.5 eV, and three were higher, the worst by 0.8 and 1.2 eV. Once a slower reaction's top fell by 0.5 eV, which made it the fastest. Both searches share their potentials and their rules for sites, so they can miss the same path.", "Outside the rates, energies are electronic ones, extrapolated to no smearing, with no zero-point, thermal or entropy terms and no spin–orbit coupling. They hold for this slab and coverage, and the slab's size wasn't varied for this case.", "The face is one ideal slab, without steps, defects or impurities other than any that its description names, and it carries one such molecule in each cell.", "These are calculated steps on ideal slabs, and no forecast of whether or where a film grows, even where the methods agree. A rule that we built on such steps called 22 of 50 published cases of selective deposition rightly (44%), where always saying “no selectivity” gets 25.", "The SiO₂ slab isn't in its lowest form. The values here count from the slab as it was prepared, unless they say otherwise."], "doubts": ["This is one patch of 1.5 nm² of one glass, whose sites differ from each other and from other patches'. It has strained small rings, and hollows about 5 Å deep."], "binding": {"value": {"quantity": "adsorption energy, which is negative where it binds. With its sign turned it's the barrier to desorption, if none lies in the way of adsorption", "eV": {"r²SCAN+rVV10": -0.48, "HSE06-D3(BJ)": -0.6, "optB88-vdW": -0.65, "rev-vdW-DF2": -0.48, "ωB97M-V": -0.53}, "agreement": "The slab's 5 methods with dispersion agree on the sign, and span 0.17 eV, or 35% of r²SCAN+rVV10's value."}, "relaxed_poses_above_the_lowest_in_r²SCAN+rVV10_eV": "0.00, 0.01, 0.02, 0.02, 0.03, 0.04. These are the relaxations' own energies, before any search for a lower magnetic state.", "held_by": "no bond or hydrogen bond, going by distances", "shortest_distances_Å": {"its H to the face's H": 2.08}, "states": {"the surface alone": {"bonded_neighbours_Å": {"O56": "Si62 1.63, Si41 1.64", "H101": "O100 0.96"}, "bader_charges_e": {"O56": -1.68, "H101": 0.62}, "gap_eV": {"r²SCAN+rVV10": 6.22, "HSE06-D3(BJ)": 7.34}, "band_edges_from_the_vacuum_eV": {"r²SCAN+rVV10": {"highest_filled": -8.15, "lowest_empty": -1.93}, "HSE06-D3(BJ)": {"highest_filled": -9.09, "lowest_empty": -1.75}}, "dipole_e_Å": -0.49}, "the free molecule": {"bonded_neighbours_Å": {"Si102": "H103 1.48, H105 1.48, H104 1.48, C106 1.87", "H104": "Si102 1.48"}, "bader_charges_e": {"Si102": 2.81, "H104": -0.7}, "homo_lumo_gap_eV": {"r²SCAN+rVV10": 8.06, "HSE06-D3(BJ)": 8.33}}, "the bound molecule": {"bonded_neighbours_Å": {"O56": "Si62 1.64, Si41 1.64", "H101": "O100 0.96", "Si102": "H105 1.48, H103 1.48, H104 1.50, C106 1.86", "H104": "Si102 1.50"}, "bader_charges_e": {"O56": -1.68, "H101": 0.62, "Si102": 2.81, "H104": -0.72, "sum over the atoms from the gas": 0.02}, "gap_eV": {"r²SCAN+rVV10": 6.29, "HSE06-D3(BJ)": 7.15}, "dipole_e_Å": -0.53}}, "vibrations": {"method": "r²SCAN+rVV10, harmonic, with imaginary wavenumbers written as negative", "moving_atoms": "CH6Si", "zero_point_energy_less_the_reactants_eV": 0.02, "wavenumbers_per_cm": [3121, 3113, 3031, 2227, 2222, 2134, 1448, 1447, 1274, 954, 948, 929, 879, 875, 708, 528, 517, 233, 138, 105, 76, 61, 46, 35]}, "positions_Å": "Si41 1.30 3.31 11.66; O56 1.70 4.57 12.63; Si62 1.18 6.12 12.74; O100 -0.91 5.31 15.84; H101 -0.12 4.78 15.98; Si102 3.24 3.99 15.56; H103 3.00 2.69 14.87; H104 1.92 4.70 15.61; H105 3.62 3.72 16.97; C106 4.52 5.02 14.69; H107 4.23 5.23 13.66; H108 4.68 5.97 15.20; H109 5.47 4.48 14.66"}, "reactions": [{"sort": "exchange of its H with the face's O–H", "equation": "O–H* + SiH₃Me → O–SiH₂Me* + H₂", "reacting_bonds": {"where_the_path's_search_began": "at an OH bonded to one Si, whose proton is passed on by an OH bonded to one Si", "bonds_to_form": ["H99–H104", "Si102–O96", "H97–O98"], "bonds_to_break": ["O98–H99", "Si102–H104", "O96–H97"]}, "outcome": "One saddle was found on the path.", "values": [{"quantity": "barrier, from the bound molecule to the highest saddle", "eV": {"r²SCAN+rVV10": 1.49, "HSE06-D3(BJ)": 1.64, "optB88-vdW": 1.56, "rev-vdW-DF2": 1.5, "ωB97M-V": 1.78}, "agreement": "The slab's 5 methods with dispersion span 0.29 eV, or 19% of r²SCAN+rVV10's value."}, {"quantity": "energy of the highest saddle, from the reactants apart", "eV": {"r²SCAN+rVV10": 1.01, "HSE06-D3(BJ)": 1.05, "optB88-vdW": 0.91, "rev-vdW-DF2": 1.02, "ωB97M-V": 1.25}, "agreement": "The slab's 5 methods with dispersion agree on the sign, and span 0.34 eV, or 34% of r²SCAN+rVV10's value."}, {"quantity": "reaction energy with all the products on the surface, from the reactants apart", "eV": {"r²SCAN+rVV10": -1.14, "HSE06-D3(BJ)": -1.13, "optB88-vdW": -1.34, "rev-vdW-DF2": -1.12, "ωB97M-V": -1.18}, "agreement": "The slab's 5 methods with dispersion agree on the sign, and span 0.22 eV, or 19% of r²SCAN+rVV10's value."}, {"quantity": "reaction energy with the by-product in the gas, from the reactants apart", "eV": {"r²SCAN+rVV10": -1.1, "HSE06-D3(BJ)": -1.07, "optB88-vdW": -1.28, "rev-vdW-DF2": -1.08, "ωB97M-V": -1.13}, "agreement": "The slab's 5 methods with dispersion agree on the sign, and span 0.21 eV, or 19% of r²SCAN+rVV10's value."}, {"quantity": "desorption energy of the by-product, which includes the surface's relaxation afterwards, with no barrier searched for", "eV": {"r²SCAN+rVV10": 0.04, "HSE06-D3(BJ)": 0.06, "optB88-vdW": 0.07, "rev-vdW-DF2": 0.05, "ωB97M-V": 0.05}, "agreement": "The slab's 5 methods with dispersion agree on the sign, and span 0.03 eV, about a value near zero."}], "states": [{"state": "the path's start", "is": "a minimum", "energy_eV": -0.36, "lengths_Å": {"H99–H104": 3.68, "Si102–O96": 3.15, "H97–O98": 1.81, "O98–H99": 0.96, "Si102–H104": 1.48, "O96–H97": 0.97}, "bonded_neighbours_Å": {"O96": "H97 0.97, Si72 1.61", "H97": "O96 0.97", "O98": "H99 0.96, Si74 1.63", "H99": "O98 0.96", "Si102": "H104 1.48, H103 1.48, H105 1.50, C106 1.86", "H104": "Si102 1.48"}, "bader_charges_e": {"O96": -1.49, "H97": 0.65, "O98": -1.43, "H99": 0.62, "Si102": 2.82, "H104": -0.7, "sum over the atoms from the gas": 0.02}, "gap_eV": {"r²SCAN+rVV10": 6.18, "HSE06-D3(BJ)": 7.17}, "dipole_e_Å": -0.33}, {"state": "the saddle", "is": "a saddle", "energy_eV": 1.01, "lengths_Å": {"H99–H104": 1.03, "Si102–O96": 1.84, "H97–O98": 1.43, "O98–H99": 1.18, "Si102–H104": 1.72, "O96–H97": 1.06}, "angles_deg": {"O98–H99–H104": 162, "Si102–H104–H99": 121, "H104–Si102–O96": 81, "H97–O96–Si102": 111, "H99–O98–H97": 77, "O96–H97–O98": 158}, "imaginary_wavenumber_per_cm": 870, "bonded_neighbours_Å": {"O96": "H97 1.06, Si72 1.68, Si102 1.84", "H97": "O96 1.06", "O98": "H99 1.18, Si74 1.61", "H99": "O98 1.18", "Si102": "H105 1.49, H103 1.52, H104 1.72, O96 1.84, C106 1.86", "H104": "Si102 1.72"}, "bader_charges_e": {"O96": -1.58, "H97": 0.67, "O98": -1.46, "H99": 0.48, "Si102": 2.92, "H104": -0.56}, "gap_eV": {"r²SCAN+rVV10": 4.58, "HSE06-D3(BJ)": 5.32}, "dipole_e_Å": -0.51}, {"state": "the path's end", "is": "a minimum", "energy_eV": -1.14, "lengths_Å": {"H99–H104": 0.74, "Si102–O96": 1.67, "H97–O98": 0.97, "O98–H99": 2.99, "Si102–H104": 4.07, "O96–H97": 1.88}, "bonded_neighbours_Å": {"O96": "Si72 1.63, Si102 1.67", "H97": "O98 0.97", "O98": "H97 0.97, Si74 1.60", "H99": "H104 0.74", "Si102": "H105 1.48, H103 1.49, O96 1.67, C106 1.85", "H104": "H99 0.74"}, "bader_charges_e": {"O96": -1.68, "H97": 0.65, "O98": -1.48, "H99": 0.02, "Si102": 2.98, "H104": -0.02}, "gap_eV": {"r²SCAN+rVV10": 6.19, "HSE06-D3(BJ)": 7.09}, "dipole_e_Å": -0.41}, {"state": "the surface after the step", "is": "a minimum", "lengths_Å": {"Si102–O96": 1.67, "H97–O98": 0.97, "O96–H97": 1.88}, "bonded_neighbours_Å": {"O96": "Si72 1.63, Si102 1.67", "H97": "O98 0.97", "O98": "H97 0.97, Si74 1.60", "Si102": "H105 1.48, H103 1.49, O96 1.67, C106 1.85"}, "bader_charges_e": {"O96": -1.68, "H97": 0.65, "O98": -1.48, "Si102": 2.98}, "gap_eV": {"r²SCAN+rVV10": 6.2, "HSE06-D3(BJ)": 7.1}, "band_edges_from_the_vacuum_eV": {"r²SCAN+rVV10": {"highest_filled": -7.99, "lowest_empty": -1.79}, "HSE06-D3(BJ)": {"highest_filled": -8.68, "lowest_empty": -1.58}}, "dipole_e_Å": -0.39}, {"state": "the leaving gas", "is": "a molecule of H₂", "lengths_Å": {"H99–H104": 0.74}, "bonded_neighbours_Å": {"H99": "H104 0.74", "H104": "H99 0.74"}, "bader_charges_e": {"H99": 0.0, "H104": 0.0}, "homo_lumo_gap_eV": {"r²SCAN+rVV10": 10.91, "HSE06-D3(BJ)": 11.49}}], "vibrations_at_its_top": {"method": "r²SCAN+rVV10, harmonic, with imaginary wavenumbers written as negative", "moving_atoms": "CH8O2Si", "zero_point_energy_less_the_reactants_eV": -0.09, "wavenumbers_per_cm": [3131, 3097, 3020, 2186, 2149, 2014, 1794, 1653, 1448, 1444, 1384, 1283, 1262, 1099, 1060, 1036, 988, 969, 862, 813, 761, 718, 698, 566, 549, 476, 371, 307, 282, 208, 170, 125, 98, 82, 43, -858]}, "positions_Å": {"the saddle": "Si72 8.37 6.42 14.71; Si74 7.41 1.95 14.84; O96 7.39 5.42 15.65; H97 7.65 4.39 15.78; O98 7.46 3.00 16.06; H99 6.46 3.50 16.45; Si102 5.58 5.66 15.84; H103 5.80 7.00 15.13; H104 5.74 4.19 16.70; H105 5.01 6.17 17.12; C106 4.47 4.83 14.59; H107 3.81 5.57 14.14; H108 5.08 4.42 13.79; H109 3.88 4.01 15.01", "the surface after the step": "Si72 8.38 6.50 14.68; Si74 7.41 1.94 14.84; O96 7.29 5.73 15.62; H97 7.51 3.89 15.95; O98 7.45 2.93 16.10; Si102 5.65 6.00 15.78; H103 5.41 7.44 15.53; H105 5.31 5.68 17.18; C106 4.68 4.95 14.59; H107 3.62 5.16 14.71; H108 4.95 5.17 13.56; H109 4.84 3.89 14.77"}}], "rates": {"about": "Rates are by transition-state theory, from each named method's energies on r²SCAN+rVV10's structures, with a value for each temperature. The spread is the range of the methods' logarithms. rev-vdW-DF2 and optB88-vdW are close kin, so their agreement shows little. Gases are ideal, with their translation, rigid rotation, symmetry number and spin. Calculated vibrations are r²SCAN+rVV10's harmonic ones, of the whole molecule and of the surface's light atoms that it engages. A small imaginary one counts as real, and any under 50 cm⁻¹ is raised to that. Every site is taken to cover 0.2 nm², to match the calculated one, to ignore its neighbours and to trap each molecule that strikes it while it's empty. Desorption follows from that by detailed balance. “At once” marks a constant over kT/h, about 10¹³ s⁻¹, where this theory fails and no spread is given. A reaction's rate is how fast an unreacted site is converted for good, if that were its only reaction. A product can fall back until its by-product leaves, or until a further step uses it up, which is assumed to take a second. Only the time that a site spends unreacted is counted, so a rate can exceed that step's. The rate includes the wait for a molecule, so it can't exceed the collisions, and methods that all reach that limit may still differ on the barrier. Tunnelling, other conformers and a weakly bound molecule's free gliding are left out, so the spread isn't the whole error. These are single steps on an ideal face, and not rates of growth.", "celsius": [150, 250, 350, 450], "gas_pressure_Pa": 10, "log10_collisions_with_a_site_per_second": [4.6, 4.5, 4.5, 4.5], "the_whole_molecule": {"vibrations": "calculated", "entropy_of_adsorption_J_per_mol_K_at_250_C_and_1_bar": -128, "desorption": {"log10_prefactor_per_second_at_250_C": 15.0, "arrhenius_activation_energy_eV_at_250_C": {"r²SCAN+rVV10": 0.37, "rev-vdW-DF2": 0.37, "optB88-vdW": 0.54, "HSE06-D3(BJ)": 0.49, "ωB97M-V": 0.42}, "log10_rate_constant_per_second": {"r²SCAN+rVV10": [10.5, 11.4, 11.9, 12.3], "rev-vdW-DF2": [10.6, 11.4, 12.0, 12.4], "optB88-vdW": [8.5, 9.8, 10.6, 11.2], "HSE06-D3(BJ)": [9.2, 10.3, 11.0, 11.5], "ωB97M-V": [10.0, 11.0, 11.6, 12.0], "spread": [2.1, 1.6, 1.4, 1.2]}}, "log10_share_of_sites_taken_if_it_did_not_react": {"r²SCAN+rVV10": [-5.9, -6.9, -7.5, -7.9], "rev-vdW-DF2": [-6.0, -6.9, -7.5, -7.9], "optB88-vdW": [-3.9, -5.2, -6.1, -6.7], "HSE06-D3(BJ)": [-4.6, -5.8, -6.5, -7.1], "ωB97M-V": [-5.4, -6.4, -7.1, -7.6], "spread": [2.1, 1.7, 1.4, 1.2]}}, "reactions": [{"equation": "O–H* + SiH₃Me → O–SiH₂Me* + H₂", "vibrations": "calculated", "over_its_transition_state_from_the_bound_molecule": {"log10_prefactor_per_second_at_250_C": 10.8, "arrhenius_activation_energy_eV_at_250_C": {"r²SCAN+rVV10": 1.33, "rev-vdW-DF2": 1.33, "optB88-vdW": 1.39, "HSE06-D3(BJ)": 1.48, "ωB97M-V": 1.61}, "log10_rate_constant_per_second": {"r²SCAN+rVV10": [-5.0, -2.0, 0.1, 1.5], "rev-vdW-DF2": [-5.1, -2.0, 0.0, 1.5], "optB88-vdW": [-5.8, -2.6, -0.4, 1.1], "HSE06-D3(BJ)": [-6.8, -3.4, -1.1, 0.5], "ωB97M-V": [-8.4, -4.7, -2.2, -0.4], "spread": [3.4, 2.7, 2.3, 1.9]}}, "log10_reverse_rate_constant_per_second": {"r²SCAN+rVV10": [-16.2, -11.5, -8.3, -6.0], "rev-vdW-DF2": [-16.1, -11.4, -8.2, -5.9], "optB88-vdW": [-17.4, -12.4, -9.1, -6.7], "HSE06-D3(BJ)": [-16.5, -11.7, -8.5, -6.2], "ωB97M-V": [-19.5, -14.2, -10.5, -7.9], "spread": [3.4, 2.8, 2.3, 2.0]}, "desorption_of_its_by_product": {"log10_prefactor_per_second_at_250_C": 11.8, "log10_rate_constant_per_second": {"r²SCAN+rVV10": [12.4, 12.3, 12.2, 12.1], "rev-vdW-DF2": [12.3, 12.2, 12.1, 12.1], "optB88-vdW": [12.1, 12.0, 12.0, 11.9], "HSE06-D3(BJ)": [12.1, 12.1, 12.0, 12.0], "ωB97M-V": [12.2, 12.2, 12.1, 12.0], "spread": [0.3, 0.3, 0.2, 0.2]}}, "log10_chance_that_a_colliding_molecule_reacts_before_it_leaves": {"r²SCAN+rVV10": [-15.5, -13.4, -11.9, -10.8], "rev-vdW-DF2": [-15.6, -13.5, -11.9, -10.8], "optB88-vdW": [-14.3, -12.4, -11.0, -10.0], "HSE06-D3(BJ)": [-15.9, -13.7, -12.2, -11.0], "ωB97M-V": [-18.4, -15.7, -13.8, -12.5], "spread": [4.1, 3.3, 2.8, 2.5]}, "log10_rate_per_site_per_second": {"r²SCAN+rVV10": [-11.0, -8.9, -7.4, -6.3], "rev-vdW-DF2": [-11.1, -8.9, -7.5, -6.4], "optB88-vdW": [-9.7, -7.8, -6.5, -5.6], "HSE06-D3(BJ)": [-11.4, -9.2, -7.7, -6.6], "ωB97M-V": [-13.8, -11.2, -9.3, -8.0], "spread": [4.1, 3.4, 2.8, 2.4]}}]}, "run_times": ["placing of the adsorbate's starts, by geometry alone: 4 s on 4 vCPUs (AMD EPYC).", "relaxations with a learned potential, and not DFT, 2 runs (109 atoms): 1 to 29 s each on one shared H100.", "anneals by molecular dynamics, and relaxations with a learned potential, and not DFT, 2 runs (107 to 109 atoms): 61 to 76 s each on one shared H100.", "search for poses with the learned potential PET-MAD-S 1.6.0 and D3 (109 atoms): 1,401 s on 16 vCPUs (Intel Xeon).", "r²SCAN+rVV10 relaxation, with the learned potential PET-MAD choosing the steps, 11 runs (101 to 109 atoms): 34 to 138 s each on 16 vCPUs (AMD EPYC, Intel Xeon).", "r²SCAN+rVV10 single point, with a search for lower electronic states, 9 runs (101 to 109 atoms): 43 to 83 s each on 16 vCPUs (AMD EPYC, Intel Xeon).", "r²SCAN+rVV10 relaxation of a molecule in the DFT code, with the learned potential PET-MAD choosing the steps, 2 runs (2 to 8 atoms): 16 to 48 s each on 8 vCPUs (AMD EPYC, Intel Xeon).", "r²SCAN+rVV10 single point of a molecule in the DFT code, with a search for lower electronic states, 2 runs (2 to 8 atoms): 20 to 29 s each on 8 vCPUs (AMD EPYC).", "search for the step's paths with the learned potential PET-MAD and D3(BJ) (109 atoms): 3,206 s on 16 vCPUs (AMD EPYC).", "first guesses at the step's saddles with the learned potential PET-MAD and D3(BJ) (109 atoms): 332 s on 16 vCPUs (Intel Xeon).", "searches for saddles and their ends with a learned potential, and not DFT, 3 runs (109 atoms): 60 to 175 s each on one shared H100.", "turning groups about their bonds, with no energies: 3 s on 4 vCPUs (AMD EPYC).", "checks of the proposed structures with the learned potential PET-MAD and D3(BJ) (109 atoms): 198 s on 8 vCPUs (AMD EPYC).", "r²SCAN+rVV10 search for saddles and their ends in the DFT code, with the learned potential PET-MAD choosing the steps (109 atoms): 797 s on 32 vCPUs (AMD EPYC).", "rev-vdW-DF2 single point of a molecule in the DFT code, with a search for lower electronic states, 2 runs (2 to 8 atoms): 14 to 25 s each on 8 vCPUs (AMD EPYC, Intel Xeon).", "optB88-vdW single point of a molecule in the DFT code, with a search for lower electronic states, 2 runs (2 to 8 atoms): 10 to 24 s each on 8 vCPUs (AMD EPYC, Intel Xeon).", "HSE06-D3(BJ) single point of a molecule in the DFT code, with a search for lower electronic states, 2 runs (2 to 8 atoms): 10 to 25 s each on 8 vCPUs (AMD EPYC, Intel Xeon).", "ωB97M-V single point of a molecule in the DFT code, with a search for lower electronic states, 2 runs (2 to 8 atoms): 36 to 74 s each on 8 vCPUs (AMD EPYC, Intel Xeon).", "rev-vdW-DF2 single point, with a search for lower electronic states, 2 runs (101 to 109 atoms): 30 to 169 s each on 16 vCPUs (AMD EPYC, Intel Xeon).", "optB88-vdW single point, with a search for lower electronic states, 2 runs (101 to 109 atoms): 28 to 65 s each on 16 vCPUs (AMD EPYC, Intel Xeon).", "HSE06-D3(BJ) single point, with a search for lower electronic states (101 atoms): 16 s on one H200.", "ωB97M-V single point, with a search for lower electronic states (101 atoms): 32 s on one H200.", "rev-vdW-DF2 single points on 4 structures in the DFT code, with a search for lower electronic states (109 atoms): 141 s on 16 vCPUs (AMD EPYC).", "optB88-vdW single points on 4 structures in the DFT code, with a search for lower electronic states (109 atoms): 190 s on 16 vCPUs (AMD EPYC).", "HSE06-D3(BJ) single points on 4 structures in the DFT code, with a search for lower electronic states (109 atoms): 1,411 s on 16 vCPUs (Intel Xeon).", "ωB97M-V single points on 4 structures in the DFT code, with a search for lower electronic states (109 atoms): 2,955 s on 16 vCPUs (Intel Xeon).", "r²SCAN+rVV10 force constants by finite differences in the DFT code, 5 runs (101 to 109 atoms): 179 to 2,282 s each on 16 vCPUs (AMD EPYC, Intel Xeon).", "r²SCAN+rVV10 force constants by finite differences in the DFT code, 2 runs (2 to 8 atoms): 41 to 582 s each on 8 vCPUs (Intel Xeon).", "HSE06-D3(BJ) single point, with a search for lower electronic states (109 atoms): 312 s on 16 vCPUs (Intel Xeon).", "ωB97M-V single point, with a search for lower electronic states (109 atoms): 488 s on 16 vCPUs (AMD EPYC)."]}